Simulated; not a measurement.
{"formula": "KYMo2O8", "space_group": "Pbcn", "property": "band gap", "method": {"name": "HSE06, without phonons or spin–orbit coupling, but for the values that name the coupling", "program": "dft"}, "notes": ["Coordinates of k are in the reciprocal axes of the conventional cell."], "values": {"band_gap_eV": 5.03, "gap_type": "direct", "valence_top_at": "Γ", "conduction_bottom_at": "Γ", "least_direct_gap_eV": 5.03, "band_gap_with_spin_orbit_eV": 5.03}, "structure": {"cell": {"a": 5.073, "b": 18.434, "c": 7.953}, "sites": [["K", "4c", 0, 0.2267, 0.25], ["Y", "4c", 0, 0.9953, 0.25], ["Mo", "8d", 0.0209, 0.3989, 0.5118], ["O", "8d", 0.1066, 0.3124, 0.9816], ["O", "8d", 0.2311, 0.4017, 0.3348], ["O", "8d", 0.2408, 0.4069, 0.6865], ["O", "8d", 0.2502, 0.0349, 0.5033]], "relaxed_in": "r²SCAN", "starting_structure": "a calculated one from the Materials Project"}, "ground_state": {"method": "r²SCAN", "program": "dft", "energy_above_hull_meV_per_atom": 0, "band_gap_eV": 3.95, "magnetic_order": "none"}, "notes_on_the_results": {"notes": ["The valence bands are as high at the zone-boundary point k = (0, 0.5, 0), to within 0.01 eV.", "Spin–orbit coupling doesn't change the gap in r²SCAN on this structure, and so is taken not to change HSE06's."], "on_the_method": {"known_error": "In our tests on 35 oxides of early transition metals to which it gave over 4 eV, HSE06's gap was always wider than the measured one, mostly an edge of absorption, by 1.0 eV on average."}}, "run_times": {"this_property": ["HSE06 single point with band energies (48 atoms, 8 k-points, bands at 5 k-points): 38 s on 32 vCPUs (AMD EPYC).", "r²SCAN+SOC single point with band energies (48 atoms, 12 k-points, with a search for the band edges over many further k-points): 35 s on 16 vCPUs (AMD EPYC).", "Together these used 30 vCPU-minutes.", "Of these, the runs added for a study of the band edges with spin–orbit coupling (methods run: r²SCAN+SOC) used 9.3 vCPU-minutes.", "A calculation may also rest on runs that weren't added for it."]}}